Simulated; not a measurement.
{"formula": "Zn3P2S8", "space_group": "P-4n2", "property": "point defect", "of": {"defect": "Fe on Zn's site", "site": ["Zn", "4h", 0, 0.5, 0.0154]}, "method": {"name": "HSE06 supercell at one k-point, with the atoms held where r²SCAN left them after a search in PBEsol, and corrected for its size", "program": "VASP 6.6.1, with our DFT code for the band gap and the permittivities, and pydefect 0.10.1 for the correction", "known_error": "Twelve levels of V to Ni in five semiconductors, none an oxide or halide, lay 0.2 eV too near the valence band on average and up to 0.75."}, "notes": ["An electron that might trap itself beside it wasn't sought. Only the nearest neighbours are listed, so longer bonds may be left out.", "The remaining notes are on the crystal's structure and ground state.", "The gap in r²SCAN is typically 20 to 30% too narrow, by our tests."], "caution": "Some of these results are doubtful; see the notes after them.", "values": {"host_band_gap_eV": 3.46, "stable_charges": [1, 0, -1, -3], "transition_levels": [{"charges": "+1/0", "above_valence_band_eV": 0.3, "below_conduction_band_eV": 3.15}, {"charges": "0/-1", "above_valence_band_eV": 2.82, "below_conduction_band_eV": 0.64}, {"charges": "-1/-3", "above_valence_band_eV": 3.45, "below_conduction_band_eV": 0.0}]}, "structure": {"cell": {"a": 7.833, "c": 9.096}, "sites": [["Zn", "2a", 0, 0, 0], ["Zn", "4h", 0, 0.5, 0.0154], ["P", "4f", 0.2423, 0.2577, 0.25], ["S", "8i", 0.0235, 0.7485, 0.8622], ["S", "8i", 0.0312, 0.237, 0.3749]], "relaxed_in": "r²SCAN", "starting_structure": "a measured one from the Crystallography Open Database"}, "ground_state": {"method": "r²SCAN", "program": "our DFT code", "energy_above_hull_meV_per_atom": 0, "magnetic_order": "none"}, "notes_on_the_results": {"notes": ["Charges from +2 to −4 were calculated, in a supercell of 52 atoms whose images lie 11.1 Å apart. There, at one mean-value k-point, away from Γ, VASP relaxed 44 defect structures with PBEsol, and then, with r²SCAN, the best at each charge that the defect held. A relaxation stops, often at its first step in the second functional, once it is predicted to gain under 4 meV more in the first or 8 meV in the second, and that gain is counted. One that runs out of steps may have up to 50 meV left. The size correction (after Kumagai and Oba) uses a static permittivity of 8.0 to 9.2 by axis. Of two sites it is on the one that is lowest at a charge of 0, by 0.08 eV in PBEsol. Its other charges were started only there, and on another site its levels may differ.", "VASP then ran HSE06 on six of the defect's structures and on the perfect cell, with the atoms held. Those are the states that were stable in r²SCAN or might become so, with any other spin that lay lowest in PBEsol but that neither of the two could hold, and the hybrid hasn't tested any other charge. The valence-band top is the perfect cell's highest level, moved by r²SCAN's step from its k-point to the true top, and the gap of 3.5 eV is HSE06's by our DFT code.", "As the Fermi level rises through the gap, the defect's charge goes from +1 to 0, then −1, then −3. (+1/0) lies 0.30 eV above the valence-band top and 3.15 eV below the conduction-band bottom. (0/−1) lies 2.82 eV above the valence-band top and 0.64 eV below the conduction-band bottom. (−1/−3) lies 3.45 eV above the valence-band top and 0.00 eV below the conduction-band bottom. It takes more than one electron at once (negative U), and there the charge −2 lies 0.24 eV higher.", "Counting from the valence-band top, the study from r²SCAN's energies, in the same gap, has (+1/0) at 0.70 eV; (0/−1) at 2.47 eV; (−1/−3) at 3.38 eV.", "At a charge of 0, with four unpaired electrons and 95% of the atoms' spin on one Fe, it has 4 S at 2.29 to 2.35 Å, where Zn had 4 S at 2.30 to 2.40 Å. At a charge of −1, with three unpaired electrons and 98% of the atoms' spin on one Fe, it has 4 S at 2.29 Å, where Zn had 4 S at 2.30 to 2.40 Å. At a charge of +1, with five unpaired electrons and 86% of the atoms' spin on one Fe, it has 4 S at 2.27 to 2.34 Å, where Zn had 4 S at 2.30 to 2.40 Å. At a charge of −3, with five unpaired electrons and 79% of the atoms' spin on one Fe, it has 4 S at 2.29 to 2.39 Å and 1 P at 2.42 Å, where Zn had 4 S at 2.30 to 2.40 Å, and one P atom has moved 1.2 Å towards the defect's site.", "Where Fe has a partly filled d or f shell, its levels are less sure, since its structures and spins come from semilocal functionals, and a hybrid too can misplace such a shell. That near the conduction-band bottom, and at so high a charge, (−1/−3) may not lie in the gap at all, given the error of the correction for the cell's size.", "In the study in r²SCAN, the last electron at a charge of −3 is bound hardly more deeply, if at all, than one that traps itself in the perfect crystal, which gains 0.42 eV with its self-interaction avoided. So it may belong or pass to the host, and that charge may not be stable. HSE06 often makes so wide a gap too narrow, by a few tenths of an eV or, in the widest, by over 2 eV, so levels may lie further from one edge or both than is given, and one just inside the true gap may be missed."]}, "run_times": {"this_property": ["Our DFT code, r²SCAN single point (26 atoms, 3×3×3 k-mesh): 17 s on 4 vCPUs (AMD EPYC).", "Our DFT code, HSE06 single point with band energies (26 atoms, 3×3×3 k-mesh, bands at 1 k-point): 2.6 min on 16 vCPUs (AMD EPYC).", "Our DFT code, r²SCAN single point with band energies (26 atoms, 32 k-points, bands at 4 k-points): 17 s on 4 vCPUs (AMD EPYC).", "Our DFT code, r²SCAN DFPT Γ-point phonons, permittivity and Born charges with their ground state (26 atoms, 36 k-points, further k-points of its own for the field's response): 1.7 min on 16 vCPUs (AMD EPYC).", "pydefect, finite-size charge corrections, 50 runs: 1 to 4 s each on 4 vCPUs, summing to 1.7 min.", "Its runs, timed or not, include those on the perfect crystal, and the semilocal search for the defect's structures."]}}